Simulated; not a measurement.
{"series": "Wet etching by water, with 3 further water molecules: M(OSiH₃)₂(OH)–OSiH₃", "what_changes": "the element M", "about": "These values are gathered from the members' own records, and the series may have further members that aren't given here. A pair of members is compared in the methods that have both. The methods disagree on it if two put it in opposite orders, each by more than any stated margin, and it's otherwise too close to tell if one is within that margin. Signs are counted likewise. A percentage is null where the mean size is within the margin. Agreement between methods doesn't show that they're right.", "quantities": [{"quantity": "the free-energy barrier at 25 °C, in kJ/mol, as the largest rise from the separate reactants, their complex or an intermediate", "methods_and_checks": ["Each cluster is a free molecule, whose name gives the bond that breaks after a dash, or as atoms 1 and 2 of its SMILES, and one step's rate isn't a film's etch rate. The functionals' values are def2-TZVPD single points by PySCF 2.15.1, in SMD water unless another continuum is named, on B3LYP-D4's structures, which a learned potential proposed, and with B3LYP-D4's vibrations. Any CCSD(T) is Psi4 1.11's DLPNO, with MP2's correction to the basis limit and ωB97M-V's solvation. The separate reactants are the cluster alone, and the etchant with its waters, each at 1 mol/L but for water, which is pure. Every method's barrier is along the path whose top is the lowest found by ωB97M-V, though it may start from a minimum beside that path, and every method's highest free energy is on that same path, which needn't be the lowest by the other methods. These calculations missed their check against measurements. ωB97M-V's barriers are 13 kJ/mol (17%) off on average for molecules in water, and order 49 of 53 clearly different pairs rightly, but its differences are about as far off as the measured ones are large. Against films' etch rates it's 27 kJ/mol (30%) off for Si, Ge and their compounds, and 44 (54%) too low for metals' oxides. It orders only 24 of 35 clear pairs of films rightly, and wrongly makes nitride faster than silica in dilute HF, and Ge slower than Si in H₂O₂.", {"for": ["Ti(OSiH₃)₂(OH)–OSiH₃", "Zr(OSiH₃)₂(OH)–OSiH₃", "Hf(OSiH₃)₂(OH)–OSiH₃"], "about": "A metal starts with at most four neighbours here, fewer than it has in many solids, and so may react far more easily than its film. Its levels include its uptake of water, which is taken to be fast, so they aren't like for like with a nonmetal's. It can take up only the case's own few waters, which it shares with any second metal, so it may still have too few."}], "members": [{"member": "Si(OSiH₃)₂(OH)–OSiH₃", "note": "Associative.", "ωB97M-V": 82.1, "PBE0-D3(BJ)": 79.7, "r²SCAN-D4": 72.4, "LC-ωPBE-D3(BJ)": 82.1, "CCSD(T)": 94.1, "ωB97M-V in C-PCM": 89.0}, {"member": "Ti(OSiH₃)₂(OH)–OSiH₃", "note": "Hydrolysis.", "ωB97M-V": 50.2, "PBE0-D3(BJ)": 51.2, "r²SCAN-D4": 45.5, "LC-ωPBE-D3(BJ)": 52.1, "ωB97M-V in C-PCM": 48.8}, {"member": "Zr(OSiH₃)₂(OH)–OSiH₃", "note": "Hydrolysis.", "ωB97M-V": 52.0, "PBE0-D3(BJ)": 42.2, "r²SCAN-D4": 48.5, "LC-ωPBE-D3(BJ)": 47.6, "ωB97M-V in C-PCM": 66.3}, {"member": "Hf(OSiH₃)₂(OH)–OSiH₃", "note": "Hydrolysis.", "ωB97M-V": 60.1, "PBE0-D3(BJ)": 50.1, "r²SCAN-D4": 55.2, "LC-ωPBE-D3(BJ)": 56.2, "ωB97M-V in C-PCM": 75.3}], "agreement": {"margin": 4.0, "all methods": {"on_each_member's_sign": {"agree": 4, "disagree": 0}, "on_each_pair's_order": {"agree": 4, "disagree": 1, "too_close_to_tell": 1}}, "PBE0-D3(BJ) against ωB97M-V": {"on_each_member's_sign": {"agree": 4, "disagree": 0}, "on_each_pair's_order": {"agree": 4, "disagree": 0, "too_close_to_tell": 2}, "mean_difference": -5.3, "mean_absolute_difference_as_percent_of_the_mean_size": 9.5, "mean_absolute_difference_in_changes_between_members_as_percent_of_their_mean_size": 38.9}, "r²SCAN-D4 against ωB97M-V": {"on_each_member's_sign": {"agree": 4, "disagree": 0}, "on_each_pair's_order": {"agree": 5, "disagree": 0, "too_close_to_tell": 1}, "mean_difference": -5.7, "mean_absolute_difference_as_percent_of_the_mean_size": 9.3, "mean_absolute_difference_in_changes_between_members_as_percent_of_their_mean_size": 18.1}, "LC-ωPBE-D3(BJ) against ωB97M-V": {"on_each_member's_sign": {"agree": 4, "disagree": 0}, "on_each_pair's_order": {"agree": 5, "disagree": 0, "too_close_to_tell": 1}, "mean_difference": -1.6, "mean_absolute_difference_as_percent_of_the_mean_size": 4.2, "mean_absolute_difference_in_changes_between_members_as_percent_of_their_mean_size": 22.0}, "ωB97M-V in C-PCM against ωB97M-V": {"on_each_member's_sign": {"agree": 4, "disagree": 0}, "on_each_pair's_order": {"agree": 5, "disagree": 0, "too_close_to_tell": 1}, "mean_difference": 8.75, "mean_absolute_difference_as_percent_of_the_mean_size": 15.5, "mean_absolute_difference_in_changes_between_members_as_percent_of_their_mean_size": 55.1}}}, {"quantity": "the path's highest free energy above the separate reactants at 25 °C, in kJ/mol", "methods_and_checks": ["Each cluster is a free molecule, whose name gives the bond that breaks after a dash, or as atoms 1 and 2 of its SMILES, and one step's rate isn't a film's etch rate. The functionals' values are def2-TZVPD single points by PySCF 2.15.1, in SMD water unless another continuum is named, on B3LYP-D4's structures, which a learned potential proposed, and with B3LYP-D4's vibrations. Any CCSD(T) is Psi4 1.11's DLPNO, with MP2's correction to the basis limit and ωB97M-V's solvation. The separate reactants are the cluster alone, and the etchant with its waters, each at 1 mol/L but for water, which is pure. Every method's barrier is along the path whose top is the lowest found by ωB97M-V, though it may start from a minimum beside that path, and every method's highest free energy is on that same path, which needn't be the lowest by the other methods. These calculations missed their check against measurements. ωB97M-V's barriers are 13 kJ/mol (17%) off on average for molecules in water, and order 49 of 53 clearly different pairs rightly, but its differences are about as far off as the measured ones are large. Against films' etch rates it's 27 kJ/mol (30%) off for Si, Ge and their compounds, and 44 (54%) too low for metals' oxides. It orders only 24 of 35 clear pairs of films rightly, and wrongly makes nitride faster than silica in dilute HF, and Ge slower than Si in H₂O₂.", {"for": ["Ti(OSiH₃)₂(OH)–OSiH₃", "Zr(OSiH₃)₂(OH)–OSiH₃", "Hf(OSiH₃)₂(OH)–OSiH₃"], "about": "A metal starts with at most four neighbours here, fewer than it has in many solids, and so may react far more easily than its film. Its levels include its uptake of water, which is taken to be fast, so they aren't like for like with a nonmetal's. It can take up only the case's own few waters, which it shares with any second metal, so it may still have too few."}], "members": [{"member": "Si(OSiH₃)₂(OH)–OSiH₃", "ωB97M-V": 82.1, "PBE0-D3(BJ)": 79.7, "r²SCAN-D4": 72.4, "LC-ωPBE-D3(BJ)": 82.1, "CCSD(T)": 94.1, "ωB97M-V in C-PCM": 89.0}, {"member": "Ti(OSiH₃)₂(OH)–OSiH₃", "ωB97M-V": 50.2, "PBE0-D3(BJ)": 51.2, "r²SCAN-D4": 45.5, "LC-ωPBE-D3(BJ)": 52.1, "ωB97M-V in C-PCM": 48.8}, {"member": "Zr(OSiH₃)₂(OH)–OSiH₃", "ωB97M-V": 23.9, "PBE0-D3(BJ)": 26.7, "r²SCAN-D4": 20.1, "LC-ωPBE-D3(BJ)": 21.9, "ωB97M-V in C-PCM": 19.5}, {"member": "Hf(OSiH₃)₂(OH)–OSiH₃", "ωB97M-V": 15.6, "PBE0-D3(BJ)": 19.0, "r²SCAN-D4": 11.9, "LC-ωPBE-D3(BJ)": 14.0, "ωB97M-V in C-PCM": 11.5}], "agreement": {"margin": 4.0, "all methods": {"on_each_member's_sign": {"agree": 4, "disagree": 0}, "on_each_pair's_order": {"agree": 6, "disagree": 0}}, "PBE0-D3(BJ) against ωB97M-V": {"on_each_member's_sign": {"agree": 4, "disagree": 0}, "on_each_pair's_order": {"agree": 6, "disagree": 0}, "mean_difference": 1.2, "mean_absolute_difference_as_percent_of_the_mean_size": 5.6, "mean_absolute_difference_in_changes_between_members_as_percent_of_their_mean_size": 8.5}, "r²SCAN-D4 against ωB97M-V": {"on_each_member's_sign": {"agree": 4, "disagree": 0}, "on_each_pair's_order": {"agree": 6, "disagree": 0}, "mean_difference": -5.47, "mean_absolute_difference_as_percent_of_the_mean_size": 12.7, "mean_absolute_difference_in_changes_between_members_as_percent_of_their_mean_size": 8.4}, "LC-ωPBE-D3(BJ) against ωB97M-V": {"on_each_member's_sign": {"agree": 4, "disagree": 0}, "on_each_pair's_order": {"agree": 6, "disagree": 0}, "mean_difference": -0.425, "mean_absolute_difference_as_percent_of_the_mean_size": 3.2, "mean_absolute_difference_in_changes_between_members_as_percent_of_their_mean_size": 5.9}, "ωB97M-V in C-PCM against ωB97M-V": {"on_each_member's_sign": {"agree": 4, "disagree": 0}, "on_each_pair's_order": {"agree": 6, "disagree": 0}, "mean_difference": -0.75, "mean_absolute_difference_as_percent_of_the_mean_size": 9.8, "mean_absolute_difference_in_changes_between_members_as_percent_of_their_mean_size": 16.2}}}, {"quantity": "the free energy of the whole reaction with the neutral reagent, between separate molecules with no explicit water at 25 °C, in kJ/mol", "methods_and_checks": ["Each cluster is a free molecule, whose name gives the bond that breaks after a dash, or as atoms 1 and 2 of its SMILES, and one step's rate isn't a film's etch rate. The functionals' values are def2-TZVPD single points by PySCF 2.15.1, in SMD water unless another continuum is named, on B3LYP-D4's structures, which a learned potential proposed, and with B3LYP-D4's vibrations. Any CCSD(T) is Psi4 1.11's DLPNO, with MP2's correction to the basis limit and ωB97M-V's solvation. The separate reactants are the cluster alone, and the etchant with its waters, each at 1 mol/L but for water, which is pure.", "Against eight measured equilibria, ωB97M-V's net reactions are 28 kJ/mol (109%) too favourable for the four in which HF replaces a borate's OH, and 6 (47%) off on average for the rest."], "members": [{"member": "Si(OSiH₃)₂(OH)–OSiH₃", "ωB97M-V": 3.9, "PBE0-D3(BJ)": 5.3, "r²SCAN-D4": 3.0, "LC-ωPBE-D3(BJ)": 7.3, "CCSD(T)": 6.0, "ωB97M-V in C-PCM": 4.2}, {"member": "Ti(OSiH₃)₂(OH)–OSiH₃", "ωB97M-V": 12.1, "PBE0-D3(BJ)": 14.3, "r²SCAN-D4": 12.2, "LC-ωPBE-D3(BJ)": 14.4, "CCSD(T)": 17.6, "ωB97M-V in C-PCM": 12.3}, {"member": "Zr(OSiH₃)₂(OH)–OSiH₃", "ωB97M-V": 18.8, "PBE0-D3(BJ)": 19.9, "r²SCAN-D4": 18.4, "LC-ωPBE-D3(BJ)": 20.7, "CCSD(T)": 22.2, "ωB97M-V in C-PCM": 19.3}, {"member": "Hf(OSiH₃)₂(OH)–OSiH₃", "ωB97M-V": 14.5, "PBE0-D3(BJ)": 15.2, "r²SCAN-D4": 14.0, "LC-ωPBE-D3(BJ)": 16.1, "CCSD(T)": 17.8, "ωB97M-V in C-PCM": 15.4}], "agreement": {"margin": 4.0, "all methods": {"on_each_member's_sign": {"agree": 3, "disagree": 0, "too_close_to_tell": 1}, "on_each_pair's_order": {"agree": 4, "disagree": 0, "too_close_to_tell": 2}}, "PBE0-D3(BJ) against ωB97M-V": {"on_each_member's_sign": {"agree": 3, "disagree": 0, "too_close_to_tell": 1}, "on_each_pair's_order": {"agree": 5, "disagree": 0, "too_close_to_tell": 1}, "mean_difference": 1.35, "mean_absolute_difference_as_percent_of_the_mean_size": 11.0, "mean_absolute_difference_in_changes_between_members_as_percent_of_their_mean_size": 10.2}, "r²SCAN-D4 against ωB97M-V": {"on_each_member's_sign": {"agree": 3, "disagree": 0, "too_close_to_tell": 1}, "on_each_pair's_order": {"agree": 5, "disagree": 0, "too_close_to_tell": 1}, "mean_difference": -0.425, "mean_absolute_difference_as_percent_of_the_mean_size": 3.9, "mean_absolute_difference_in_changes_between_members_as_percent_of_their_mean_size": 6.6}, "LC-ωPBE-D3(BJ) against ωB97M-V": {"on_each_member's_sign": {"agree": 3, "disagree": 0, "too_close_to_tell": 1}, "on_each_pair's_order": {"agree": 5, "disagree": 0, "too_close_to_tell": 1}, "mean_difference": 2.3, "mean_absolute_difference_as_percent_of_the_mean_size": 18.7, "mean_absolute_difference_in_changes_between_members_as_percent_of_their_mean_size": 12.3}, "CCSD(T) against ωB97M-V": {"on_each_member's_sign": {"agree": 3, "disagree": 0, "too_close_to_tell": 1}, "on_each_pair's_order": {"agree": 5, "disagree": 0, "too_close_to_tell": 1}, "mean_difference": 3.58, "mean_absolute_difference_as_percent_of_the_mean_size": 29.0, "mean_absolute_difference_in_changes_between_members_as_percent_of_their_mean_size": 21.9}, "ωB97M-V in C-PCM against ωB97M-V": {"on_each_member's_sign": {"agree": 3, "disagree": 0, "too_close_to_tell": 1}, "on_each_pair's_order": {"agree": 4, "disagree": 0, "too_close_to_tell": 2}, "mean_difference": 0.475, "mean_absolute_difference_as_percent_of_the_mean_size": 3.9, "mean_absolute_difference_in_changes_between_members_as_percent_of_their_mean_size": 4.9}}}]}